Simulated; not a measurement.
{"formula": "Ra3In4O9", "space_group": "R-3m", "property": "relaxed structure and formation energy", "method": {"name": "r²SCAN", "program": "dft", "known_error": "On oxides and halides in our tests, it missed measured formation enthalpies by 0.07 eV per atom and volumes by 1% on average."}, "notes": ["A learned potential took the relaxation's first steps, and DFT finished it. No distortion of lower symmetry was looked for, except any that an order of spins or orbitals brings, so the crystal may be unstable against one.", "The values with spin–orbit coupling rest on a further run, with no atom moved. All the others leave it out.", "The hull is built from a list of measured and predicted phases of these elements, in the same method. Most of those were relaxed by a learned potential and then loosely by DFT, which in a few left the potential's cell as it was.", "A label such as Ra1 counts that element's sites, in the structure's order.", "The formation energy is relative to bcc Ra, tetragonal In and O₂ molecules.", "Nearly all the compounds of Ra from which the hull is built are copies of like elements' compounds, so a missing competing phase is likelier than usual.", "Radium has no stable isotope, so this crystal is radioactive.", "The gap of an oxide of Zn, Cd, In or tetravalent Sn in r²SCAN is often half the real one."], "structure": {"cell": {"a": 5.971, "c": 24.62}, "sites": [["Ra", "3a", 0, 0, 0], ["Ra", "6c", 0, 0, 0.4217], ["In", "6c", 0, 0, 0.1595], ["In", "6c", 0, 0, 0.2822], ["O", "9e", 0.5, 0, 0], ["O", "18h", 0.1599, 0.8401, 0.777]], "relaxed_in": "r²SCAN", "before_relaxation": {"source": "a guess, made by putting other elements into another crystal's structure, with its cell estimated from like compounds, by learned potentials and a fit to DFT's volumes", "space_group": "R32", "cell": {"a": 5.988, "c": 24.802}, "sites": [["Ra", "3a", 0, 0, 0], ["Ra", "6c", 0, 0, 0.421], ["In", "6c", 0, 0, 0.1602], ["In", "6c", 0, 0, 0.2813], ["O", "9d", 0.4794, 0, 0], ["O", "18f", 0.0132, 0.5275, 0.444]]}}, "values": {"formation_energy_eV_per_atom": -2.178, "energy_above_hull_meV_per_atom": 0, "cohesive_energy_eV_per_atom": 4.65, "band_gap_eV": 1.98, "gap_is_direct": false, "least_direct_gap_eV": 1.99, "density_g_per_cm3": 8.4, "volume_Å3_per_atom": 15.84, "magnetic_order": "none", "formation_energy_with_spin_orbit_eV_per_atom": -2.176, "band_gap_with_spin_orbit_eV": 1.96, "least_direct_gap_with_spin_orbit_eV": 1.96, "dimensions_of_bonding": 3, "is_polar": false, "nearest_neighbours_Å": {"In–O": 2.13, "Ra–O": 2.78}, "neighbours": {"Ra1": "12 O (6 at 2.99 and 6 at 3.25 Å) [RaO₁₂ cuboctahedron]", "Ra2": "9 O (3 at 2.78 and 6 at 3.04 Å)", "In1": "6 O (3 at 2.16 and 3 at 2.28 Å) [InO₆ trigonal prism]", "In2": "6 O (3 at 2.13 and 3 at 2.20 Å) [InO₆ octahedron, angles 81 to 95°]", "O1": "2 In at 2.13 Å (180° apart) and 4 Ra (2 at 2.78 and 2 at 2.99 Å)", "O2": "3 In (1 at 2.16, 1 at 2.20 and 1 at 2.28 Å) and 3 Ra (2 at 3.04 and 1 at 3.25 Å)"}, "shortest_distances_of_other_pairs_Å": {"In–In": 3.02, "Ra–In": 3.43, "Ra–Ra": 3.86}, "lowest_mixture_of_other_formulas": [{"formula": "RaIn2O4", "space_group": "P2_1/m", "share_of_atoms": 0.656, "formation_energy_eV_per_atom": -2.111, "structure_is_by_analogy": true}, {"formula": "Ra3In2O6", "space_group": "I4/mmm", "share_of_atoms": 0.344, "formation_energy_eV_per_atom": -2.304, "structure_is_by_analogy": true}], "energy_above_that_mixture_meV_per_atom": 0}, "notes_on_the_results": {"notes": ["The crystal's relaxation began in space group R32 with 16 atoms in the primitive cell, and ended within 0.03 Å of the higher symmetry of space group R-3m.", "Through its 12 O, Ra1 shares faces with 6 Ra and 8 In, and corners with 6 Ra and 6 In. Through its 9 O, Ra2 shares faces with 3 Ra and 4 In, edges with 6 In, and corners with 9 Ra. Through its 6 O, In1 shares faces with 1 Ra and 1 In, edges with 6 Ra and 3 In, and corners with 3 Ra and 3 In (In–O–In 173°). Through its 6 O, In2 shares faces with 7 Ra and 1 In, and corners with 6 In (In–O–In 173 to 180°).", "No other structure of this formula was found to lie lower.", "No moments survive from a start with parallel spins.", "The band gap is indirect, from the zone-boundary point k = (0, 0, 1.5) to Γ. The least direct gap lies at Γ. Here k is in the reciprocal axes of the conventional cell."]}, "run_times": {"relaxation_and_ground_state": ["The learned potential PET-MAD, first guess at the structure, which DFT may not use (16 atoms): 7 s on 4 vCPUs (AMD EPYC).", "r²SCAN single point, 3 runs (16 atoms): from 9 s (25 k-points) to 50 s (49 k-points, spin-polarised) on 4 vCPUs (Intel Xeon), summing to 79 s.", "r²SCAN relaxation (16 atoms, 49 k-points, 12 steps): 2.6 min on 4 vCPUs (Intel Xeon).", "r²SCAN single point with band energies, 2 runs (16 atoms, 49 k-points): 15 s (bands at 6 k-points) and 24 s (bands at 39 k-points) on 4 vCPUs (Intel Xeon).", "r²SCAN+SOC single point with band energies (16 atoms, 25 k-points, bands at 7 k-points): 33 s on 16 vCPUs (Intel Xeon).", "Together these used 28 vCPU-minutes."]}}